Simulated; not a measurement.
{"formula": "Y2Fe15Al2", "space_group": "R-3m", "property": "relaxed structure and formation energy", "method": {"name": "r²SCAN", "program": "dft", "known_error": "On magnetic metals in our tests, it missed measured formation enthalpies by 0.08 eV per atom and volumes by 2% on average. Its competing phases and elements may have used any of our builds. Put on one zero, their energies agreed within 0.13 meV per atom in nine of ten, but about one magnetic run in fifty ended in another state."}, "notes": ["A learned potential took the relaxation's first steps, and DFT finished it. No distortion of lower symmetry was looked for, except any that an order of spins or orbitals brings, so the crystal may be unstable against one.", "The hull is built from a list of measured and predicted phases of these elements, in the same method. Most of those were relaxed by a learned potential and then loosely by DFT, which in a few left the potential's cell as it was.", "In our tests the cohesive energies of 22 transition metals missed by 0.4 eV per atom on average, and a compound carries its elements' errors in proportion.", "The states at the Fermi level are averaged over about 0.1 eV.", "A label such as Fe1 counts that element's sites, in the structure's order.", "The formation energy is relative to hcp Y (ferromagnetic in r²SCAN, unlike the real metal; the moments lower that metal by about 40 meV per Y atom), ferromagnetic bcc Fe and fcc Al.", "Our list of phases has no other structure of this formula, so none was compared.", "r²SCAN puts the magnetic metals Cr, Fe and Co too low in energy beside many of their compounds, so one that has been made can seem unstable, most of all where that element is among its competing phases. In our tests, the formation energies of CoSb, Co₂P, Zr₂Co, HfCo₂, FeGe, FeSi and Cr₃Si lay about 0.1 to 0.2 eV per atom above measured ones, but those of Pt's alloys with Cr or Fe (CrPt₃, FePt, FePt₃ and Fe₃Pt) lay about as far below.", "r²SCAN can give a metal moments that are too large, or that the real one lacks, and can choose the wrong order."], "structure": {"cell": {"a": 8.589, "c": 12.495}, "sites": [["Y", "6c", 0, 0, 0.3474], ["Fe", "9d", 0.5, 0, 0.5], ["Fe", "18f", 0.2955, 0, 0], ["Fe", "18h", 0.1667, 0.8333, 0.4902], ["Al", "6c", 0, 0, 0.1035]], "relaxed_in": "r²SCAN", "before_relaxation": {"source": "a calculated one from the Alexandria database", "space_group": "R-3m", "cell": {"a": 8.367, "c": 12.533}, "sites": [["Y", "6c", 0, 0, 0.3469], ["Fe", "9d", 0.5, 0, 0.5], ["Fe", "18f", 0.3001, 0, 0], ["Fe", "18h", 0.1666, 0.8334, 0.4925], ["Al", "6c", 0, 0, 0.1018]]}}, "values": {"formation_energy_eV_per_atom": -0.041, "energy_above_hull_meV_per_atom": 60, "cohesive_energy_eV_per_atom": 4.54, "band_gap_eV": 0.0, "states_at_fermi_level_per_eV_per_atom": 0.61, "unenhanced_sommerfeld_coefficient_mJ_per_K2_per_mol_of_atoms": 1.43, "density_g_per_cm3": 6.67, "volume_Å3_per_atom": 14.0, "magnetic_order": "ferromagnetic", "kind_of_order_is_decided_in_this_method": true, "net_moment_μB_per_formula_unit": 36.7, "dimensions_of_bonding": 3, "is_polar": false, "nearest_neighbours_Å": {"Fe–Fe": 2.45, "Al–Al": 2.59, "Y–Fe": 3.04}, "neighbours": {"Y": "18 Fe at 3.04 to 3.35 Å and 1 Al at 3.05 Å", "Fe1": "8 Fe (4 at 2.45 and 4 at 2.48 Å), 2 Al at 2.60 Å and 2 Y at 3.35 Å [icosahedron]", "Fe2": "8 Fe at 2.45 to 2.63 Å, 2 Al at 2.85 Å and 2 Y at 3.04 Å [distorted icosahedron]", "Fe3": "8 Fe at 2.48 to 2.63 Å, 1 Al at 2.64 Å and 3 Y (1 at 3.05, 1 at 3.20 and 1 at 3.27 Å) [distorted icosahedron]", "Al": "1 Al at 2.59 Å, 12 Fe (3 at 2.60, 3 at 2.64 and 6 at 2.85 Å) and 1 Y at 3.05 Å"}, "shortest_distances_of_other_pairs_Å": {"Y–Y": 3.81}, "lowest_mixture_of_other_formulas": [{"formula": "Fe", "share_of_atoms": 0.789}, {"formula": "YAl", "space_group": "Pbcm", "share_of_atoms": 0.21, "formation_energy_eV_per_atom": -0.479, "structure_is_by_analogy": true}], "energy_above_that_mixture_meV_per_atom": 60}, "notes_on_the_results": {"notes": ["The relaxed crystal is itself among the listed phases, one from Alexandria."]}, "run_times": {"relaxation_and_ground_state": ["The learned potential PET-OMat, first guess at the structure, which DFT may not use (19 atoms): 9 s on 4 vCPUs (AMD EPYC).", "r²SCAN single point, 2 runs (19 atoms, spin-polarised): 30 s (50 k-points) and 58 s (112 k-points, light settings) on 4 vCPUs (AMD EPYC).", "r²SCAN relaxation, 3 runs (spin-polarised, 7 steps): from 32 s (19 atoms, 175 k-points) to 68 s (38 atoms, 108 k-points) on 16 vCPUs, summing to 2.7 min.", "r²SCAN single point, 5 runs (19 atoms, 112 k-points, light settings): from 11 s to 41 s (spin-polarised) on 4 vCPUs, summing to 2.2 min.", "r²SCAN single point, 10 runs (spin-polarised): from 9 s (19 atoms, 128 k-points, light settings) to 82 s (19 atoms, 112 k-points, light settings) on 16 vCPUs (AMD EPYC), summing to 5.3 min.", "r²SCAN single point with band energies (19 atoms, 400 k-points, bands at 98 k-points, spin-polarised): 36 s on 16 vCPUs (AMD EPYC).", "Together these used 2.5 vCPU-hours."]}}